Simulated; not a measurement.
{"formula": "BaAu5Ga2", "space_group": "Immm", "property": "optical response and colour of a metal", "method": {"name": "r²SCAN", "program": "dft", "known_error": "In our tests on 21 metals, its reflectance near 633 nm missed the measured one by 4 percentage points in the median, but by 19 to 28 in copper, TiN and AuAl₂, and in an earlier test by 38 in VN."}, "notes": ["The spectrum is that of independent particles, without local fields or spin–orbit coupling. The free electrons' damping isn't calculated, but taken as 0.1 eV. The transitions between bands are smeared by 0.1 eV, and their lifetimes, which would smooth peaks and dips, are left out.", "A reflectance is a flat surface's at normal incidence, and the colour is that of its mirror reflection in daylight. They and ε are means over polarisations. The film is free-standing and has that mean ε, and the sunlight is AM1.5G. The sphere is far smaller than the wavelength, and a value for a range is a mean over photon energy.", "r²SCAN puts the filled d bands of Au too high, so any transitions from them begin too low, in a true metal by some tenths of an eV.", "The lowest plasmon is taken as the first energy at which ε₁ rises through zero with an ε₂ under 2, or under 5 if that zero is sharp. The strongest peak of energy loss can lie far higher. Over 8 eV ε₁ often grazes zero, so the plasmon can be many eV wide, and another zero could have counted. Its energy hasn't been tested against measurement."], "caution": "The crystal's structure or ground state is in some doubt; see the notes after the results.", "values": {"unscreened_plasma_energy_of_free_electrons_eV": 4.91, "least_unscreened_plasma_energy_over_polarisations_eV": 4.07, "polarisation_of_plasmon_and_onset": "along b", "lowest_plasmon_eV": 11.13, "interband_onset_eV": null, "reflectance_percent": {"450 nm": 60, "550 nm": 70, "633 nm": 68, "650 nm": 68}, "permittivity_at_633_nm": {"ε1": -10, "ε2": 21}, "interband_ε2": {"0.5 eV": 51, "0.75 eV": 47, "1 eV": 34, "1.25 eV": 30, "1.5 eV": 24, "2 eV": 20, "3 eV": 6.4, "5 eV": 6.5}, "plasmonic_quality_−ε1/ε2_at_633_nm": 0.5, "colour_CIELAB": {"L*": 86, "a*": -4, "b*": 7, "C*": 8}, "sunlight_absorbed_by_an_opaque_piece_percent": 33, "daylight_through_a_10_nm_film_percent": 25, "width_of_hyperbolic_range_eV": 0.0, "absorption_of_a_small_sphere_in_water_um2_per_um3": {"400 to 700 nm": 24, "700 to 1350 nm": 4.3}, "mean_interband_ε2_from_800_to_2500_nm": 37}, "structure": {"cell": {"a": 4.45, "b": 7.16, "c": 10.689}, "sites": [["Ba", "2a", 0, 0, 0], ["Au", "2d", 0.5, 0, 0.5], ["Au", "8l", 0, 0.1952, 0.3583], ["Ga", "4j", 0.5, 0, 0.2597]], "relaxed_in": "r²SCAN", "starting_structure": "a calculated one from the Alexandria database"}, "ground_state": {"method": "r²SCAN", "program": "dft", "energy_above_hull_meV_per_atom": 81, "magnetic_order": "none"}, "notes_on_the_results": {"notes": ["The free electrons' plasma energy is 4.91 eV (5.2 along a, 5.4 along b and 4.1 along c). The plasmon is given for light polarised along b, where the crystal conducts best. That polarisation's ε₁ first rises through zero at 3.80 eV, but with an ε₂ of 5.2 that is too damped to count as a plasmon. The lowest zero that is sharp, or has little loss, is the plasmon at 11.13 eV.", "For light polarised along b, the ε₂ of the transitions between bands is already over 1 at 0.3 eV, the lowest energy that is looked at, so no onset is given. A clear window, in which it stays under 1 just above the plasmon, is looked for only where the plasmon lies under 5 eV.", "At 633 nm, by axis, ε is −11 + 24i along a, −15 + 12i along b and −4.7 + 28i along c. Depending on the polarisation, it reflects 67% along a, 75% along b and 62% along c, a contrast of 13 points.", "The absorption of a small sphere of it in water has no strong, clear peak between 0.5 and 5 eV, but rises to 70 μm² per μm³ by 5 eV. The sphere's plasmon needs ε₁ near −3.5 and a small ε₂.", "From 3.81 eV to 4.74 eV, ε₁ is negative for one polarisation and positive for another, and that is the widest of several such stretches. But to count as hyperbolic it has to be larger in size than ε₂ in both, and no such range is 0.05 eV wide. Within that stretch it comes nearest at 4.24 eV, where ε is −0.40 + 6.5i along a, 0.33 + 5.9i along b and −0.30 + 6.2i along c.", "The remaining notes are on the crystal's structure and ground state.", "The crystal lies 81 meV per atom above another structure of this formula, one built by analogy with a form of BaAu₅Ge₂, in space group Pnma."]}, "run_times": {"this_property": ["r²SCAN single point with independent-particle optics (8 atoms, 320 k-points, 80-point k-mesh for the optics, 121 bands, k·p interpolation between the k-points): 77 s on 4 vCPUs (AMD EPYC)."]}}